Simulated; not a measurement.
{"title": "Diffusion of Ni through AuAl₂, by Al vacancies", "series": ["Guests in AuAl₂, on the Al site", "Ni in intermetallic compounds, on a host atom's site"], "method": "Plane-wave PAW DFT in our DFT code, in a neutral periodic cell of the ideal crystal, of fixed size, at 0 K, with no zero-point energy or spin–orbit coupling. The learned potential PET-MAD-S 1.6 proposed starting structures, and gives none of the values. r²SCAN relaxed them with quicker settings: a 2×2×2 k-mesh, a smearing of 0.2 eV, coarser grids, larger cores for a host's late metals, and plane waves that fade out around 390 eV. r²SCAN's energies are single points at those structures, on a 6×6×6 mesh (interpolated from a coarser one) with that cutoff at 510 eV and a search for lower electronic and magnetic states, and are extrapolated from a smearing of 0.1 eV to none. PBEsol, RPBE and optB86b-vdW gave single points on the coarse mesh, with spin only where r²SCAN has moments and with those structures stretched to each one's own lattice, and take r²SCAN's correction for the mesh.", "search": "The potential found 22 forms and tried 93 paths between them. r²SCAN then made 15 relaxations, screened the saddles that could matter by single points, and made 16 climbing-image elastic bands, from bent starts. No saddle's vibrations were calculated. The search allows one vacancy, within 5.5 Å of the guest, and at most one host atom on a wrong site, so it leaves out clusters of vacancies. This is diffusion through the perfect lattice, while in a real film grain boundaries are often much faster.", "definitions": "The migration barrier is the highest saddle of the lowest path found on which the guest can travel without end, over the defect's lowest form. The pair has to travel as a whole, so the vacancy must also get round the guest, or leave it and come back. A binding energy is positive where the two attract. The activation energies are the highest saddle over the lone guest on its site, with and without the cost of making the vacancy, and hold at low temperature while few guests are paired. But where a vacancy costs less than the binding energy, most guests on these sites are paired in equilibrium, so the one with equilibrium vacancies counts from the pair, and equals the migration barrier. Clusters aren't allowed for. A guest that prefers another sort of site has to pay that difference too. A removed host atom goes to a reservoir at either of two limits. Each is where the host meets that pure element (face-centred cubic Au; face-centred cubic Al) or, if that comes first, where the other element's vacancies cost nothing. Each method has its own limits, which are named as in r²SCAN. These are outer bounds, which ignore antisites, the host's other compounds and any that the guest would form. A relaxation volume is by how much the defect would swell a free crystal, and directions are on the conventional cell's three axes.", "known_errors": "Against measurements, the main method's activation energies with equilibrium vacancies, taken at a pure element's chemical potential or midway between the two and not at these records' narrower limits, were 51% off on average (2.25 eV, and at worst 101% too high, for Mo in MoSi₂) for 10 cases in TiC, ZrC, NbC, NiAl, MoSi₂, TiSi₂, CoSi₂ and TiN, and 9 were too high. That misses our mark for the values. The other functionals erred alike. The cell's size and the search's limits explain a part. The rest, which wasn't tested, is probably that real samples are off stoichiometry, and diffuse by clusters of defects or along boundaries. So diffusion in a real film may be many decades faster. The barrier wasn't checked apart from the other terms. In tests, a final mesh 1.6 times as dense moved 9 barriers by 0.01 eV on average (0.4% of their size, and 0.03 eV at most), and 21 vacancies' formation energies by 0.03 eV on average (1.4% of their size, and 0.13 eV at most). Cells of twice the size moved 14 barriers by 0.09 eV on average (3.0% of their size, and 0.39 eV at most), and 12 vacancies' formation energies by 0.07 eV on average (2.3% of their size, and 0.29 eV at most). VASP in our DFT code's place moved 7 barriers by 0.01 eV on average (0.3% of their size, and 0.02 eV at most), and 4 vacancies' formation energies by 0.01 eV on average (0.3% of their size, and 0.02 eV at most). The search can miss a lower path or form. Of 53 routes that a test searched again, twice as hard and with other potentials, 4 ended with a saddle or a resting form over 0.1 eV lower, and 2 with one that much higher, by up to 23% of the barrier. Binding energies are less sure in proportion. The denser mesh moved 7 of them by 0.03 eV on average (9% of their size, and 0.06 eV at most), and the larger cells moved 10 by 0.04 eV (10%, and 0.14 eV at most).", "doubts": ["Some of these results are doubtful; see the notes after them."], "host": {"name": "AuAl₂", "structure": "fluorite", "space_group": "Fm-3m (225)", "r²SCAN lattice constants, Å": [6.012, 6.012, 6.012], "r²SCAN bulk modulus, GPa": 118, "supercell": "96 sites, at least 12.02 Å from their images", "formation energy, eV per atom": {"r²SCAN": -0.48, "PBEsol": -0.45, "RPBE": -0.42, "optB86b-vdW": -0.44}, "r²SCAN mean Bader charges, e": {"Au": -3.81, "Al": 1.9}, "r²SCAN chemical potentials, in eV from the pure elements'": {"Au-rich": {"Au": 0.0, "Al": -0.73}, "Al-rich": {"Au": -1.45, "Al": 0.0}}}, "values": {"migration barrier, eV": {"r²SCAN": 1.1, "PBEsol": 0.95, "RPBE": 0.87, "optB86b-vdW": 0.89}, "vacancy's formation energy, eV": {"against pure Al": {"r²SCAN": 1.9, "PBEsol": 1.92, "RPBE": 1.49, "optB86b-vdW": 1.74}, "Au-rich": {"r²SCAN": 1.18, "PBEsol": 1.24, "RPBE": 0.86, "optB86b-vdW": 1.08}, "Al-rich": {"r²SCAN": 1.9, "PBEsol": 1.92, "RPBE": 1.49, "optB86b-vdW": 1.74}}, "activation energy with equilibrium vacancies, eV": {"Au-rich": {"PBEsol": 1.9, "RPBE": 1.41, "optB86b-vdW": 1.73}, "Al-rich": {"r²SCAN": 2.65, "PBEsol": 2.57, "RPBE": 2.03, "optB86b-vdW": 2.39}}, "binding energy of the lowest pair, eV": {"PBEsol": 0.3, "RPBE": 0.33, "optB86b-vdW": 0.24}, "activation energy at a fixed concentration of vacancies, eV": {"PBEsol": 0.65, "RPBE": 0.55, "optB86b-vdW": 0.65}, "r²SCAN binding energy of a pair 5.21 Å apart, partly with the quicker settings, eV": -0.18, "the path's highest hop that moves the guest": {"in which": "the guest moves 2.7 Å", "its top over the lowest pair, eV": {"r²SCAN": 1.03, "PBEsol": 0.95, "RPBE": 0.86, "optB86b-vdW": 0.85}}, "directions": "That barrier is for travel in all three dimensions."}, "rates": {"about": "Each is log₁₀ of a rate in s⁻¹, as ν exp(−E/kT) with that functional's energy. ν is 4.9 THz, the frequency in a sine-shaped well of the limiting hop's r²SCAN height, length and mass. That leaves out the entropy and the number of equivalent hops, which can add two or more decades, and an error of 0.1 eV is 0.75 decades at 400 °C.", "one pair's passages over the highest saddle": {"100 °C": {"r²SCAN": -2.1, "PBEsol": -0.1, "RPBE": 0.9, "optB86b-vdW": 0.7}, "400 °C": {"r²SCAN": 4.5, "PBEsol": 5.6, "RPBE": 6.2, "optB86b-vdW": 6.0}, "800 °C": {"r²SCAN": 7.5, "PBEsol": 8.2, "RPBE": 8.6, "optB86b-vdW": 8.5}}}, "the lowest form, in r²SCAN": {"form": "The guest lies off the sites, 2.58 Å from the nearest. Empty sites: Al (2.6 Å from the guest), Al (2.6 Å from the guest).", "guest's nearest atoms' distances, Å": {"Al": [2.6, 2.6, 2.61, 2.61, 2.64, 2.64], "Au": [2.91, 2.97, 2.99, 2.99, 2.99, 2.99]}, "guest's Bader charge, e": -0.45, "guest's Bader volume, Å³": 15.6, "guest's moment, μB": 0.0, "relaxation volume, Å³": -8.7, "atoms around the guest (x y z from it, Å)": "Al -1.51 1.48 1.51; Al 1.51 1.48 -1.51; Al -1.53 1.46 -1.53; Al 1.53 1.46 1.53; Al 1.52 -1.54 -1.51; Al -1.52 -1.54 1.52; Au 0.00 -2.91 0.00; Au 0.00 2.97 0.00; Au 0.00 -0.04 -2.99; Au -2.99 -0.04 0.00; Au 0.01 -0.04 2.99; Au 2.99 -0.04 0.00"}, "the highest saddle, in r²SCAN": {"on a hop in which": "an atom of Al moves 2.93 Å", "that atom's nearest atoms' distances, Å": {"Au": [2.46, 2.49, 3.09], "Al": [2.91, 2.92, 2.98, 3.06]}, "guest's nearest atoms' distances, Å": {"Al": [2.58, 2.59, 2.6, 2.61, 2.65, 2.69], "Au": [2.86, 2.95, 2.98, 2.98, 2.99, 3.01]}, "guest's Bader charge, e": -0.44, "guest's Bader volume, Å³": 15.3, "guest's moment, μB": 0.0, "relaxation volume, Å³": -6.6, "atoms around the guest (x y z from it, Å)": "Al -1.55 1.45 1.48; Al 1.52 1.45 1.53; Al 1.49 1.48 -1.53; Al -1.54 1.44 -1.54; Al 1.52 -1.53 -1.54; Al -1.51 -1.55 1.59; Au 0.22 -2.84 0.18; Au -0.03 2.95 -0.01; Au -2.97 -0.17 -0.04; Au 2.98 -0.02 -0.01; Au -0.01 -0.04 2.99; Au -0.01 -0.04 -3.01"}, "path": {"about": "Energies here are r²SCAN's with the quicker settings, over form A, which is the lowest with the final ones. These hops can be repeated without end, and each round advances the guest by 3.68 Å along [-1 2 -1] on average.", "forms": {"A": {"energy, eV": 0.0, "form": "The guest lies off the sites, 2.58 Å from the nearest. Empty sites: Al (2.6 Å from the guest), Al (2.6 Å from the guest)."}, "B": {"energy, eV": 0.19, "form": "The guest lies off the sites, 2.6 Å from the nearest. Empty sites: Al (2.6 Å from the guest), Al (2.6 Å from the guest)."}, "C": {"energy, eV": 0.2, "form": "The guest lies off the sites, 2.55 Å from the nearest. Empty sites: Al (2.7 Å from the guest), Al (5.0 Å from the guest)."}, "D": {"energy, eV": 0.52, "form": "The guest is on a site of Al, 0.11 Å from its centre. Empty site: Al (5.3 Å from the guest)."}}, "hops": [{"from": "A", "to": "B", "in which": "an atom of Al moves 2.96 Å", "top, eV": 1.13}, {"from": "B", "to": "A", "in which": "an atom of Al moves 2.96 Å", "top, eV": 1.13}, {"from": "A", "to": "C", "in which": "an atom of Al moves 2.93 Å", "top, eV": 1.17}, {"from": "C", "to": "D", "in which": "the guest moves 2.7 Å", "top, eV": 1.12}, {"from": "D", "to": "C", "in which": "the guest moves 2.7 Å", "top, eV": 1.12}, {"from": "C", "to": "A", "in which": "an atom of Al moves 2.93 Å", "top, eV": 1.17}]}, "notes_on_the_results": {"doubts": ["A host atom's hop limits the path, and atoms can take wrong sites well under its top. Cycles with two host atoms on wrong sites weren't tried, so the barrier is an upper bound."]}, "run_times": ["r²SCAN relaxation of the perfect supercell, in our DFT code (96 atoms): 43 s on 16 vCPUs (AMD EPYC).", "r²SCAN single points at the full cutoff, on the fine mesh with a search for lower electronic states, and on the coarse mesh, in our DFT code, 9 runs (95 to 96 atoms): 31 to 39 s each on one H100.", "single points in PBEsol, RPBE, optB86b-vdW, in our DFT code, 4 runs (95 to 96 atoms): 10 to 41 s each on one H100.", "relaxations of a reference crystal or molecule in each functional, in our DFT code, 8 runs (1 to 3 atoms): 6 to 23 s each on 8 vCPUs (AMD EPYC, AMD EPYC 9755, Intel Xeon).", "a search for forms and paths with the learned potential PET-MAD-S 1.6, which only proposes structures (95 atoms): 1,152 s on 8 vCPUs (AMD EPYC).", "a stretch of the search for the lowest path, which is many r²SCAN relaxations and elastic bands, in our DFT code (95 atoms): 226 s on one H100.", "a search for single sites' forms with the learned potential PET-MAD-S 1.6, which only proposes structures, 2 runs (95 to 96 atoms): 129 to 202 s each on 4 vCPUs (AMD EPYC, Intel Xeon).", "r²SCAN relaxations of one site, in our DFT code, 2 runs (95 to 96 atoms): 123 to 269 s each on 8 vCPUs (AMD EPYC, AMD EPYC 9755)."]}